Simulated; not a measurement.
{"formula": "Rb2MgGaSb2", "space_group": "Ibam", "property": "optical response and colour of a metal", "method": {"name": "r²SCAN+rVV10", "program": "dft", "known_error": "In our tests on 21 metals, its reflectance near 633 nm missed the measured one by 4 percentage points in the median, but by 19 to 28 in copper, TiN and AuAl₂, and in an earlier test by 38 in VN."}, "notes": ["The spectrum is that of independent particles, without local fields or spin–orbit coupling. The free electrons' damping isn't calculated, but taken as 0.1 eV. The transitions between bands are smeared by 0.1 eV, and their lifetimes, which would smooth peaks and dips, are left out.", "A reflectance is a flat surface's at normal incidence, and the colour is that of its mirror reflection in daylight. They and ε are means over polarisations. The film is free-standing and has that mean ε, and the sunlight is AM1.5G. The sphere is far smaller than the wavelength, and a value for a range is a mean over photon energy. The dip is the lowest clear local minimum from 390 to 750 nm, and its place is only rough.", "The lowest plasmon is taken as the first energy at which ε₁ rises through zero with an ε₂ under 2, or under 5 if that zero is sharp. The strongest peak of energy loss can lie far higher."], "structure": {"cell": {"a": 6.993, "b": 16.321, "c": 6.998}, "sites": [["Rb", "8j", 0.2412, 0.3282, 0], ["Mg", "4a", 0, 0, 0.25], ["Ga", "4b", 0.5, 0, 0.25], ["Sb", "8j", 0.2479, 0.5931, 0]], "relaxed_in": "r²SCAN+rVV10", "starting_structure": "a calculated one from the Alexandria database"}, "values": {"unscreened_plasma_energy_of_free_electrons_eV": 2.34, "least_unscreened_plasma_energy_over_polarisations_eV": 0.08, "polarisation_of_plasmon_and_onset": "along c", "lowest_plasmon_eV": 0.92, "interband_onset_eV": 1.32, "width_of_clear_window_above_plasmon_eV": 0.4, "reflectance_percent": {"450 nm": 32, "550 nm": 38, "633 nm": 41, "650 nm": 40}, "permittivity_at_633_nm": {"ε1": 11, "ε2": 12}, "dip_in_reflectance": {"wavelength_nm": 470, "reflectance_percent": 31}, "interband_ε2": {"0.5 eV": 0.08, "0.75 eV": 0.15, "1 eV": 0.17, "1.25 eV": 0.52, "1.5 eV": 6.7, "2 eV": 13, "3 eV": 8.7, "5 eV": 8.2}, "colour_CIELAB": {"L*": 68, "a*": 4, "b*": 9, "C*": 9}, "sunlight_absorbed_by_an_opaque_piece_percent": 64, "daylight_through_a_10_nm_film_percent": 40, "width_of_hyperbolic_range_eV": 0.56, "absorption_of_a_small_sphere_in_water_um2_per_um3": {"400 to 700 nm": 13, "700 to 1350 nm": 1.9}, "mean_interband_ε2_from_800_to_2500_nm": 1.2}, "ground_state": {"method": "r²SCAN+rVV10", "program": "dft", "energy_above_hull_meV_per_atom": 58, "magnetic_order": "none"}, "notes_on_the_results": {"notes": ["The free electrons' plasma energy is 2.34 eV (2.4 along a, 0.1 along b and 3.3 along c). The plasmon is given for light polarised along c, where the crystal conducts best. With the transitions between bands, the lowest plasmon lies at 0.92 eV, where that polarisation's ε₁ rises through zero and ε₂, with the free electrons' part, is 1.5. By axis, the lowest plasmons are: 0.66 eV along a, none under 8 eV along b and 0.92 eV along c.", "Up to 8 eV, the mean ε₂ of the transitions between bands has local peaks of 14 at 2.0 eV and 13 at 3.6 eV. For light polarised along c, the ε₂ of the transitions between bands first reaches 1 at 1.32 eV. It stays under 1 from the plasmon up to 1.32 eV, which is a clear window of 0.40 eV.", "At 633 nm, by axis, ε is 8.9 + 16i along a, 13 + 4.5i along b and 11 + 17i along c. Depending on the polarisation, it reflects 44% along a, 33% along b and 46% along c, a contrast of 13 points.", "Between 0.5 and 5 eV, a small sphere of it in water absorbs with its most prominent peak at 0.82 eV, where its cross-section for each volume is 15 μm² per μm³ and ε is −3.5 + 2.0i for the polarisation that absorbs most. By 5 eV that cross-section has risen further, to 67. The sphere's plasmon needs ε₁ near −3.5 and a small ε₂.", "From 0.3 eV, the lowest energy that is looked at, to 0.86 eV the crystal is hyperbolic: ε₁ is negative for one polarisation and positive for another, and in both larger in size than ε₂. The loss matters least at 0.54 eV, where ε is −6.6 + 3.6i along a, 9.0 + 0.27i along b and −24 + 6.5i along c. Its upper end is set by the negative ε₁, and just beyond it ε is −1.5 + 1.7i along c."]}, "run_times": {"this_property": ["r²SCAN+rVV10 single point with independent-particle optics (12 atoms, 147 k-points, 179 bands, k·p interpolation between the k-points): 71 s on 16 vCPUs (Intel Xeon)."]}}